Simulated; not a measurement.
{"formula": "ScSn2", "space_group": "I4_1/amd", "property": "Raman spectrum", "method": {"name": "harmonic modes at Γ, from force constants by perturbation theory in r²SCAN", "program": "The DFT code, with our own scripts for the modes and their symmetries", "known_error": "In our tests on 8 metals, half of 23 measured Raman lines were met within 2.1%, but three were 13 to 15% off."}, "notes": ["The lines' areas aren't calculated.", "The k-points can move a metal's low modes far: in our tests a denser mesh raised one by half in one metal, and made a large imaginary one real in another.", "The values leave out spin–orbit coupling."], "caution": "Some of these results are doubtful; see the notes after them.", "values": {"lines_allowed_by_symmetry": 12, "strongest_line_cm-1": null, "strongest_line_percent_of_area": null, "strongest_line_efficiency_1e-9_per_cm_per_sr": null, "total_efficiency_1e-9_per_cm_per_sr": null, "lines": [{"frequency_cm-1": 41, "symmetry": "Eg", "kinetic_energy_and_motion": "Sn 98%"}, {"frequency_cm-1": 71, "symmetry": "B1g", "kinetic_energy_and_motion": "Sn 91%"}, {"frequency_cm-1": 72, "symmetry": "B1g", "kinetic_energy_and_motion": "Sn 95%"}, {"frequency_cm-1": 74, "symmetry": "Eg", "kinetic_energy_and_motion": "Sn 86%"}, {"frequency_cm-1": 118, "symmetry": "Eg", "kinetic_energy_and_motion": "Sn 65%, Sc 35%"}, {"frequency_cm-1": 130, "symmetry": "A1g", "kinetic_energy_and_motion": "Sn 88%"}, {"frequency_cm-1": 134, "symmetry": "B1g", "kinetic_energy_and_motion": "Sn 92%"}, {"frequency_cm-1": 143, "symmetry": "Eg", "kinetic_energy_and_motion": "Sn 100%"}, {"frequency_cm-1": 182, "symmetry": "B1g", "kinetic_energy_and_motion": "Sc 78%, Sn 22%"}, {"frequency_cm-1": 186, "symmetry": "A1g", "kinetic_energy_and_motion": "Sc 88%"}, {"frequency_cm-1": 201, "symmetry": "Eg", "kinetic_energy_and_motion": "Sc 83%, Sn 17%"}, {"frequency_cm-1": 205, "symmetry": "Eg", "kinetic_energy_and_motion": "Sc 65%, Sn 35%"}], "optical_modes_by_where_symmetry_allows_them": {"Raman": "2A1g + 4B1g + 6Eg", "infrared": "3A2u + 5Eu", "neither Raman nor infrared": "2B2u"}}, "structure": {"origin_choice": 2, "cell": {"a": 4.241, "c": 31.395}, "sites": [["Sc", "8e", 0, 0.25, 0.0491], ["Sn", "4a", 0, 0.75, 0.125], ["Sn", "4b", 0, 0.25, 0.375], ["Sn", "8e", 0, 0.25, 0.2174]], "relaxed_in": "r²SCAN", "starting_structure": "a measured one from the Crystallography Open Database"}, "ground_state": {"method": "r²SCAN", "program": "dft", "energy_above_hull_meV_per_atom": 0, "magnetic_order": "none"}, "notes_on_the_results": {"notes": ["In r²SCAN the crystal has no gap, so any laser would be in resonance.", "A separate calculation of its harmonic spectrum, by frozen waves, found no imaginary mode at its own wavevectors."]}, "run_times": {"this_property": ["r²SCAN DFPT Γ-point phonons with their ground state (12 atoms, 324 k-points): 26 min on 16 vCPUs (AMD EPYC)."]}}